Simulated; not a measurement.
{"subject": "A step of wet etching: the Si–N bond of Si(OH)₃–NH₂, attacked in water by F⁻, with 2 further water molecules", "context": "The cluster is a free molecule that stands for one site of silicon nitride, with no lattice to hold it. The etchant is met in ammonium fluoride and buffered HF. Clusters and etchants are crossed systematically, so this needn't be a workable etch, and one step's rate isn't a film's etch rate.", "cluster_smiles": "O[Si:1](O)(O)[NH2:2]", "etchant_smiles": "[F-:3]", "numbered_atoms": "1 is the centre, 2 leaves it, and 3 or an atom like it attacks. Protons on N, O, S and halogens are free to move, so the names are of the starting forms.", "total_charge": -1, "method": {"search": "A learned potential (OrbMol-v2), with a correction for the solvent that we fitted to DFT, searched at random for the complexes, intermediates and saddles, with protons passing directly or by way of the other molecules. It kept only paths on which the named etchant breaks the named bond, though a water may bind the centre too, and which leave the cluster's other bonds whole. So an attack by another of the molecules, on another bond or on a capping group may be faster. Most of that search ran on a quicker network that we taught to copy the potential, which then refined the lowest. All structures are closed shells, so no path by way of radicals, or of the solid's own electrons and holes, was searched.", "structures_and_vibrations": "B3LYP-D4 in PySCF, in a C-PCM continuum of water with SMD's radii (but at least 2 Å for metals), then converged the lowest candidates, followed each saddle downhill to both its ends by relaxations in short steps, and gave the vibrations, by differences of its forces. Its basis is def2-SVP on H to F, and def2-TZVP on heavier atoms without the main groups' f functions, with diffuse functions on N, chalcogens and halogens. Every structure, vibration and energy here is from DFT or beyond. ", "energies": "Final energies are single points by PySCF, in the def2-TZVPD basis with density fitting, in SMD's continuum of water at 25 °C, with SMD18's radii for Br and I and at least 2 Å for each metal. Elements past Kr have def2's scalar-relativistic core potentials, and there is no other relativity, no spin–orbit coupling and no counterpoise correction. The second continuum is C-PCM, with 1.2 times the van der Waals radii (1.32 Å for H, and at least 2.4 Å for metals) and no surface tensions. The values in a vacuum are on the same structures. There most ions with two or more negative charges don't bind their last electrons, which only the basis holds in. CCSD(T) is a composite estimate of its basis limit in a vacuum, with ωB97M-V's solvation energy added: Hartree–Fock in quadruple zeta, MP2's correlation extrapolated from triple and quadruple zeta (both by PySCF), and Psi4's DLPNO-CCSD(T) less its local MP2 in triple zeta, with its normal cut-offs, but for a tight one on pairs and looser ones on triples. The bases are jun-cc-pV(n+d)Z for H, B to F and Al to Cl, cc-pwCVnZ for the d block, and aug-cc-pwCVnZ less its highest diffuse shell for the heavier p block, with core potentials from Cu on. The d block's outer cores and the heavier p block's d shells are correlated, and other cores are frozen. On 14 small reactions of ours, the local approximation was 0.014 eV (0.6% of their mean size) from canonical CCSD(T) on average, and at most 0.04 eV (3%), and bound every complex a little too weakly.", "charges_and_bond_orders": "Charges, Wiberg's bond orders (both in intrinsic atomic orbitals) and frontier levels are ωB97M-V's in SMD. Atoms are numbered by their lines in that point's own structure, and angles are in degrees.", "free_energies": "A free energy adds to each method's energy the zero-point and thermal terms of a rigid rotor and harmonic oscillator, with Grimme's free-rotor entropy for soft modes, at 1 mol/L. Each state is the lowest arrangement that was found for it, with no symmetry number or entropy of conformers, so values are for one bond. Changes of conformer and of hydrogen bonds, the moves of protons away from an intermediate's centre or within the reactants' and products' complexes, and a metal's uptake of water are all taken to be fast.", "barriers_and_rates": "The barrier is the largest rise in free energy along the path, from the separate reactants, their complex, or any intermediate that is reached before that rise's top. B3LYP-D4, with estimated thermal terms, judges which minima off the path are so reached. But where such a minimum seemed deep enough to raise the barrier, and its way in lay within about 30 kJ/mol of that top, ωB97M-V at 25 °C settles it for all methods. Every method's barrier is along the path that is lowest by ωB97M-V, which needn't be its own lowest. Rates are Eyring's, with no tunnelling or recrossing. The continuum is that of pure water at 25 °C at every temperature, which is a rough stand-in for a hot or concentrated bath, and its own entropy is counted in the energy. Bringing molecules together costs a gas's entropy here, so a barrier from the separate reactants probably grows too fast with temperature, by roughly 15 kJ/mol in 100 K, and these rates give no reliable activation energy."}, "known_errors": "These calculations missed their check against measurements, in every method. On 31 measured rates of molecules in water, ωB97M-V's barriers are 13 kJ/mol (17%) off on average, which is over a hundredfold in rate. It orders 49 of 53 clearly different pairs of molecules' rates rightly, but its differences are about as far off as the measured ones are large. Against 19 etch rates of Si, Ge and their compounds, each taken as one site's barrier, it's 27 kJ/mol (30%) off, and orders only 16 of 21 clear pairs rightly, so it doesn't predict selectivities. Its 22 activation energies are 30 kJ/mol (51%) too low on average. No molecule tested an oxidation, fluoride's attack on Si, or any bond of Si or Ge but Si–O, and nothing tested HfO₂, ZrO₂, a low-k film or any III–V compound but AlN. For Si–N bonds, ωB97M-V's barriers are 38 kJ/mol (40%) too low on average against six etch rates of silicon nitride, and they wrongly make it faster than silica in dilute HF. In our own tests, three new searches in place of the one, with an earlier and less thorough way of following them up, moved 102 barriers by 4 kJ/mol (6%) on average, 13 of them by over 10, and by at most 26. Converging and vibrating the structures again in a triple-zeta basis on every atom moved 21 smaller cases' barriers by 1.2 kJ/mol (1.4%) on average, and by at most 4. The forces leave out the grid's response. Adding it, on a finer grid, moved 34 structures' free energies by 0.3 kJ/mol on average (0.4% of a typical barrier), and by at most 3.", "separate_reactants": {"about": "The zero of every level is the cluster alone at 1 mol/L, and the etchant together with its waters at 1 mol/L, each in the continuum.", "cluster": {"centre": "Si2", "centre's_charge": 1.91, "centre's_neighbours": [{"atoms": "Si2–N1", "group": "NH₂, which leaves", "length_ang": 1.694, "bond_order": 0.83, "charge": -1.07, "hydrogen_bonds_accepted": 0}, {"atoms": "Si2–O3", "group": "OH", "length_ang": 1.649, "bond_order": 0.73, "charge": -0.92, "hydrogen_bonds_accepted": 0, "angle_from_the_leaving_atom": 118}, {"atoms": "Si2–O4", "group": "OH", "length_ang": 1.646, "bond_order": 0.74, "charge": -0.92, "hydrogen_bonds_accepted": 0, "angle_from_the_leaving_atom": 104}, {"atoms": "Si2–O5", "group": "OH", "length_ang": 1.644, "bond_order": 0.73, "charge": -0.92, "hydrogen_bonds_accepted": 0, "angle_from_the_leaving_atom": 111}], "highest_filled_eV": -10.012, "lowest_empty_eV": 0.642}, "etchant_with_its_waters": {"molecules": "F⁻ + 2 H₂O", "highest_filled_eV": -10.877, "imaginary_modes_counted_as_real_per_cm": ["32i"]}}, "mechanism": "associative: the centre takes a new group, and the bond breaks afterwards", "lowest_path_found": [{"point": "the reactants' complex", "molecules": "SiH₅NO₃ + F⁻ + 2 H₂O", "free_energy_at_25_C_kJ_per_mol": {"ωB97M-V": 4.0, "PBE0-D3(BJ)": -0.6, "r²SCAN-D4": -5.1, "LC-ωPBE-D3(BJ)": 8.3, "CCSD(T)": 5.3, "ωB97M-V in C-PCM": 2.3}, "energy_without_thermal_terms_by_ωB97M-V_kJ_per_mol": -64.6, "centre": "Si2", "centre's_charge": 1.9, "centre's_neighbours": [{"atoms": "Si2–N5", "group": "NH₂, which leaves", "length_ang": 1.72, "bond_order": 0.76, "charge": -1.05, "hydrogen_bonds_accepted": 1}, {"atoms": "Si2–O1", "group": "OH", "length_ang": 1.633, "bond_order": 0.77, "charge": -0.96, "hydrogen_bonds_accepted": 0, "angle_from_the_leaving_atom": 110}, {"atoms": "Si2–O3", "group": "OH", "length_ang": 1.649, "bond_order": 0.73, "charge": -0.92, "hydrogen_bonds_accepted": 0, "angle_from_the_leaving_atom": 110}, {"atoms": "Si2–O4", "group": "OH", "length_ang": 1.638, "bond_order": 0.76, "charge": -0.95, "hydrogen_bonds_accepted": 0, "angle_from_the_leaving_atom": 109}]}, {"point": "saddle 1", "what": "Between the two ends of its descents, Si2–F6 forms.", "unstable_mode_per_cm": "172i", "that_mode_mostly_changes": ["Si2–F6"], "free_energy_at_25_C_kJ_per_mol": {"ωB97M-V": 33.9, "PBE0-D3(BJ)": 37.8, "r²SCAN-D4": 30.3, "LC-ωPBE-D3(BJ)": 41.6, "CCSD(T)": 37.2, "ωB97M-V in C-PCM": 35.4}, "energy_without_thermal_terms_by_ωB97M-V_kJ_per_mol": -33.4, "centre": "Si2", "centre's_charge": 1.88, "centre's_neighbours": [{"atoms": "Si2–N5", "group": "NH₂, which leaves", "length_ang": 1.729, "bond_order": 0.74, "charge": -1.02, "hydrogen_bonds_accepted": 1}, {"atoms": "Si2–O1", "group": "OH", "length_ang": 1.672, "bond_order": 0.68, "charge": -0.94, "hydrogen_bonds_accepted": 0, "angle_from_the_leaving_atom": 99}, {"atoms": "Si2–O3", "group": "OH", "length_ang": 1.659, "bond_order": 0.72, "charge": -0.93, "hydrogen_bonds_accepted": 0, "angle_from_the_leaving_atom": 117}, {"atoms": "Si2–O4", "group": "OH", "length_ang": 1.66, "bond_order": 0.72, "charge": -0.93, "hydrogen_bonds_accepted": 0, "angle_from_the_leaving_atom": 119}, {"atoms": "Si2–F6", "group": "F", "length_ang": 2.321, "bond_order": 0.17, "charge": -0.74, "hydrogen_bonds_accepted": 1, "angle_from_the_leaving_atom": 81}]}, {"point": "intermediate 1", "what": "an adduct", "molecules": "SiH₅NO₃F⁻ + 2 H₂O", "free_energy_at_25_C_kJ_per_mol": {"ωB97M-V": 17.0, "PBE0-D3(BJ)": 20.6, "r²SCAN-D4": 13.0, "LC-ωPBE-D3(BJ)": 24.5, "CCSD(T)": 15.5, "ωB97M-V in C-PCM": 17.2}, "energy_without_thermal_terms_by_ωB97M-V_kJ_per_mol": -56.8, "centre": "Si2", "centre's_charge": 1.86, "centre's_neighbours": [{"atoms": "Si2–N5", "group": "NH₂, which leaves", "length_ang": 1.754, "bond_order": 0.71, "charge": -1.01, "hydrogen_bonds_accepted": 1}, {"atoms": "Si2–O1", "group": "OH", "length_ang": 1.756, "bond_order": 0.55, "charge": -0.93, "hydrogen_bonds_accepted": 1, "angle_from_the_leaving_atom": 90}, {"atoms": "Si2–O3", "group": "OH", "length_ang": 1.694, "bond_order": 0.68, "charge": -0.93, "hydrogen_bonds_accepted": 0, "angle_from_the_leaving_atom": 124}, {"atoms": "Si2–O4", "group": "OH", "length_ang": 1.694, "bond_order": 0.68, "charge": -0.94, "hydrogen_bonds_accepted": 0, "angle_from_the_leaving_atom": 120}, {"atoms": "Si2–F6", "group": "F", "length_ang": 1.773, "bond_order": 0.45, "charge": -0.68, "hydrogen_bonds_accepted": 0, "angle_from_the_leaving_atom": 88}]}, {"point": "saddle 2", "what": "Between the two ends of its descents, H13 moves from O8 to N5.", "unstable_mode_per_cm": "1015i", "that_mode_mostly_changes": ["O8–H13", "N5–H13"], "free_energy_at_25_C_kJ_per_mol": {"ωB97M-V": 33.7, "PBE0-D3(BJ)": 30.0, "r²SCAN-D4": 19.2, "LC-ωPBE-D3(BJ)": 37.3, "CCSD(T)": 34.3, "ωB97M-V in C-PCM": 35.8}, "energy_without_thermal_terms_by_ωB97M-V_kJ_per_mol": -32.1, "centre": "Si2", "centre's_charge": 1.89, "centre's_neighbours": [{"atoms": "Si2–N5", "group": "NH₃, which leaves", "length_ang": 1.858, "bond_order": 0.54, "charge": -0.89, "hydrogen_bonds_accepted": 0}, {"atoms": "Si2–O1", "group": "OH", "length_ang": 1.685, "bond_order": 0.69, "charge": -0.93, "hydrogen_bonds_accepted": 0, "angle_from_the_leaving_atom": 91}, {"atoms": "Si2–O3", "group": "OH", "length_ang": 1.682, "bond_order": 0.69, "charge": -0.93, "hydrogen_bonds_accepted": 0, "angle_from_the_leaving_atom": 89}, {"atoms": "Si2–O4", "group": "OH", "length_ang": 1.691, "bond_order": 0.67, "charge": -0.9, "hydrogen_bonds_accepted": 1, "angle_from_the_leaving_atom": 90}, {"atoms": "Si2–F6", "group": "F", "length_ang": 1.759, "bond_order": 0.47, "charge": -0.67, "hydrogen_bonds_accepted": 0, "angle_from_the_leaving_atom": 178}], "other_changing_bonds": [{"atoms": "N5–H13", "length_ang": 1.275, "bond_order": 0.46}, {"atoms": "O8–H13", "length_ang": 1.244, "bond_order": 0.41}]}, {"point": "intermediate 2", "what": "an adduct", "molecules": "SiH₆NO₃F + OH⁻ + H₂O", "free_energy_at_25_C_kJ_per_mol": {"ωB97M-V": 21.1, "PBE0-D3(BJ)": 19.9, "r²SCAN-D4": 8.7, "LC-ωPBE-D3(BJ)": 25.5, "CCSD(T)": 21.4, "ωB97M-V in C-PCM": 26.3}, "energy_without_thermal_terms_by_ωB97M-V_kJ_per_mol": -49.5, "centre": "Si2", "centre's_charge": 1.89, "centre's_neighbours": [{"atoms": "Si2–N5", "group": "NH₃, which leaves", "length_ang": 1.971, "bond_order": 0.41, "charge": -0.78, "hydrogen_bonds_accepted": 0}, {"atoms": "Si2–O1", "group": "OH", "length_ang": 1.683, "bond_order": 0.68, "charge": -0.94, "hydrogen_bonds_accepted": 0, "angle_from_the_leaving_atom": 85}, {"atoms": "Si2–O3", "group": "OH", "length_ang": 1.682, "bond_order": 0.68, "charge": -0.94, "hydrogen_bonds_accepted": 0, "angle_from_the_leaving_atom": 85}, {"atoms": "Si2–O4", "group": "OH", "length_ang": 1.639, "bond_order": 0.78, "charge": -0.99, "hydrogen_bonds_accepted": 0, "angle_from_the_leaving_atom": 93}, {"atoms": "Si2–F6", "group": "F", "length_ang": 1.723, "bond_order": 0.49, "charge": -0.66, "hydrogen_bonds_accepted": 0, "angle_from_the_leaving_atom": 174}]}, {"point": "saddle 3", "what": "Between the two ends of its descents, H11 moves from O4 to O8.", "unstable_mode_per_cm": "774i", "that_mode_mostly_changes": ["O8–H11", "O4–H11"], "free_energy_at_25_C_kJ_per_mol": {"ωB97M-V": 18.7, "PBE0-D3(BJ)": 16.6, "r²SCAN-D4": 4.3, "LC-ωPBE-D3(BJ)": 22.5, "CCSD(T)": 20.5, "ωB97M-V in C-PCM": 24.1}, "energy_without_thermal_terms_by_ωB97M-V_kJ_per_mol": -44.6, "note": "By ωB97M-V, with the thermal terms, it lies under a neighbouring minimum, and so is no barrier from that side.", "centre": "Si2", "centre's_charge": 1.87, "centre's_neighbours": [{"atoms": "Si2–N5", "group": "NH₃, which leaves", "length_ang": 1.994, "bond_order": 0.39, "charge": -0.78, "hydrogen_bonds_accepted": 0}, {"atoms": "Si2–O1", "group": "OH", "length_ang": 1.689, "bond_order": 0.67, "charge": -0.94, "hydrogen_bonds_accepted": 0, "angle_from_the_leaving_atom": 85}, {"atoms": "Si2–O3", "group": "OH", "length_ang": 1.689, "bond_order": 0.67, "charge": -0.94, "hydrogen_bonds_accepted": 0, "angle_from_the_leaving_atom": 85}, {"atoms": "Si2–O4", "group": "OH", "length_ang": 1.618, "bond_order": 0.86, "charge": -1.06, "hydrogen_bonds_accepted": 0, "angle_from_the_leaving_atom": 93}, {"atoms": "Si2–F6", "group": "F", "length_ang": 1.737, "bond_order": 0.48, "charge": -0.66, "hydrogen_bonds_accepted": 0, "angle_from_the_leaving_atom": 172}], "other_changing_bonds": [{"atoms": "O4–H11", "length_ang": 1.183, "bond_order": 0.45}, {"atoms": "O8–H11", "length_ang": 1.24, "bond_order": 0.41}]}, {"point": "intermediate 3", "what": "an adduct", "molecules": "SiH₅NO₃F⁻ + 2 H₂O", "free_energy_at_25_C_kJ_per_mol": {"ωB97M-V": 6.2, "PBE0-D3(BJ)": 8.0, "r²SCAN-D4": -2.4, "LC-ωPBE-D3(BJ)": 11.4, "CCSD(T)": 5.5, "ωB97M-V in C-PCM": 13.2}, "energy_without_thermal_terms_by_ωB97M-V_kJ_per_mol": -57.6, "centre": "Si2", "centre's_charge": 1.86, "centre's_neighbours": [{"atoms": "Si2–N5", "group": "NH₃, which leaves", "length_ang": 2.021, "bond_order": 0.37, "charge": -0.77, "hydrogen_bonds_accepted": 0}, {"atoms": "Si2–O1", "group": "OH", "length_ang": 1.693, "bond_order": 0.66, "charge": -0.94, "hydrogen_bonds_accepted": 0, "angle_from_the_leaving_atom": 84}, {"atoms": "Si2–O3", "group": "OH", "length_ang": 1.693, "bond_order": 0.67, "charge": -0.94, "hydrogen_bonds_accepted": 0, "angle_from_the_leaving_atom": 84}, {"atoms": "Si2–O4", "group": "O", "length_ang": 1.604, "bond_order": 0.91, "charge": -1.09, "hydrogen_bonds_accepted": 2, "angle_from_the_leaving_atom": 92}, {"atoms": "Si2–F6", "group": "F", "length_ang": 1.743, "bond_order": 0.48, "charge": -0.67, "hydrogen_bonds_accepted": 0, "angle_from_the_leaving_atom": 171}]}, {"point": "saddle 4", "what": "Between the two ends of its descents, Si2–N5 breaks.", "unstable_mode_per_cm": "187i", "that_mode_mostly_changes": ["Si2–N5"], "free_energy_at_25_C_kJ_per_mol": {"ωB97M-V": 9.3, "PBE0-D3(BJ)": 13.9, "r²SCAN-D4": 3.2, "LC-ωPBE-D3(BJ)": 19.1, "CCSD(T)": 8.7, "ωB97M-V in C-PCM": 15.1}, "energy_without_thermal_terms_by_ωB97M-V_kJ_per_mol": -49.2, "centre": "Si2", "centre's_charge": 1.88, "centre's_neighbours": [{"atoms": "Si2–N5", "group": "NH₃, which leaves", "length_ang": 2.383, "bond_order": 0.21, "charge": -0.81, "hydrogen_bonds_accepted": 0}, {"atoms": "Si2–O1", "group": "OH", "length_ang": 1.676, "bond_order": 0.69, "charge": -0.94, "hydrogen_bonds_accepted": 0, "angle_from_the_leaving_atom": 79}, {"atoms": "Si2–O3", "group": "OH", "length_ang": 1.671, "bond_order": 0.69, "charge": -0.93, "hydrogen_bonds_accepted": 0, "angle_from_the_leaving_atom": 84}, {"atoms": "Si2–O4", "group": "O", "length_ang": 1.59, "bond_order": 0.94, "charge": -1.1, "hydrogen_bonds_accepted": 2, "angle_from_the_leaving_atom": 86}, {"atoms": "Si2–F6", "group": "F", "length_ang": 1.687, "bond_order": 0.52, "charge": -0.65, "hydrogen_bonds_accepted": 0, "angle_from_the_leaving_atom": 171}], "other_imaginary_modes_counted_as_real_per_cm": ["50i"]}, {"point": "the products' complex", "molecules": "SiH₂O₃F⁻ + NH₃ + 2 H₂O", "free_energy_at_25_C_kJ_per_mol": {"ωB97M-V": -18.2, "PBE0-D3(BJ)": -21.5, "r²SCAN-D4": -30.4, "LC-ωPBE-D3(BJ)": -9.4, "CCSD(T)": -22.6, "ωB97M-V in C-PCM": -14.6}, "energy_without_thermal_terms_by_ωB97M-V_kJ_per_mol": -82.9, "centre": "Si2", "centre's_charge": 1.91, "centre's_neighbours": [{"atoms": "Si2–N5", "group": "NH₃, which leaves", "length_ang": 3.646, "bond_order": 0, "charge": -0.83, "hydrogen_bonds_accepted": 1}, {"atoms": "Si2–O1", "group": "O", "length_ang": 1.577, "bond_order": 1.02, "charge": -1.16, "hydrogen_bonds_accepted": 1}, {"atoms": "Si2–O3", "group": "OH", "length_ang": 1.647, "bond_order": 0.73, "charge": -0.98, "hydrogen_bonds_accepted": 0}, {"atoms": "Si2–O4", "group": "OH", "length_ang": 1.656, "bond_order": 0.71, "charge": -0.97, "hydrogen_bonds_accepted": 0}, {"atoms": "Si2–F6", "group": "F", "length_ang": 1.635, "bond_order": 0.57, "charge": -0.62, "hydrogen_bonds_accepted": 0}]}], "barrier": {"at_25_C_kJ_per_mol": {"ωB97M-V": 33.9, "PBE0-D3(BJ)": 38.4, "r²SCAN-D4": 35.4, "LC-ωPBE-D3(BJ)": 41.6, "CCSD(T)": 37.2, "ωB97M-V in C-PCM": 35.8}, "range_over_the_methods_kJ_per_mol": 7.7, "that_range_as_percent_of_ωB97M-V's_barrier": 23, "by_ωB97M-V_it_runs": "from the separate reactants to saddle 1", "its_parts_by_ωB97M-V_kJ_per_mol": {"energy_in_a_vacuum": -116.5, "the_continuum": 83.2, "zero_point_energy": 14.4, "thermal_enthalpy": -3.6, "minus_T_times_entropy": 56.4}, "the_same_rise_by_the_structures'_B3LYP-D4_kJ_per_mol": 43.4}, "rates": [{"celsius": 25, "barrier_by_ωB97M-V_kJ_per_mol": 33.9, "log10_of_the_rate_per_second_with_1_mol_per_L_of_etchant": {"ωB97M-V": 6.9, "PBE0-D3(BJ)": 6.1, "r²SCAN-D4": 6.6, "LC-ωPBE-D3(BJ)": 5.5, "CCSD(T)": 6.3, "ωB97M-V in C-PCM": 6.5}, "log10_of_the_dilute_rate_constant_from_the_separate_reactants_by_ωB97M-V_L_per_mol_s": 6.9}, {"celsius": 80, "barrier_by_ωB97M-V_kJ_per_mol": 45.1, "log10_of_the_rate_per_second_with_1_mol_per_L_of_etchant": {"ωB97M-V": 6.2, "PBE0-D3(BJ)": 5.7, "r²SCAN-D4": 6.9, "LC-ωPBE-D3(BJ)": 5.2, "CCSD(T)": 5.8, "ωB97M-V in C-PCM": 5.9}}], "another_path": {"mechanism": "associative: the centre takes a new group, and the bond breaks afterwards", "points": ["the reactants' complex", "saddle 1", "intermediate 1", {"point": "saddle 5", "what": "Between the two ends of its descents, H11 moves from O4 to O8 and H13 moves from O8 to N5.", "unstable_mode_per_cm": "1057i", "that_mode_mostly_changes": ["N5–H13", "O8–H13"], "free_energy_at_25_C_kJ_per_mol": {"ωB97M-V": 35.4, "PBE0-D3(BJ)": 31.4, "r²SCAN-D4": 20.9, "LC-ωPBE-D3(BJ)": 38.5, "CCSD(T)": 34.8, "ωB97M-V in C-PCM": 35.3}, "energy_without_thermal_terms_by_ωB97M-V_kJ_per_mol": -21.9, "centre": "Si2", "centre's_charge": 1.88, "centre's_neighbours": [{"atoms": "Si2–N5", "group": "NH₂, which leaves", "length_ang": 1.88, "bond_order": 0.53, "charge": -0.91, "hydrogen_bonds_accepted": 1}, {"atoms": "Si2–O1", "group": "OH", "length_ang": 1.687, "bond_order": 0.69, "charge": -0.93, "hydrogen_bonds_accepted": 0, "angle_from_the_leaving_atom": 89}, {"atoms": "Si2–O3", "group": "OH", "length_ang": 1.688, "bond_order": 0.69, "charge": -0.93, "hydrogen_bonds_accepted": 0, "angle_from_the_leaving_atom": 90}, {"atoms": "Si2–O4", "group": "OH", "length_ang": 1.684, "bond_order": 0.68, "charge": -0.91, "hydrogen_bonds_accepted": 1, "angle_from_the_leaving_atom": 93}, {"atoms": "Si2–F6", "group": "F", "length_ang": 1.748, "bond_order": 0.47, "charge": -0.67, "hydrogen_bonds_accepted": 0, "angle_from_the_leaving_atom": 179}], "other_changing_bonds": [{"atoms": "N5–H13", "length_ang": 1.296, "bond_order": 0.44}, {"atoms": "O8–H13", "length_ang": 1.218, "bond_order": 0.43}], "other_imaginary_modes_counted_as_real_per_cm": ["24i"]}, "intermediate 3", "saddle 4", "the products' complex"], "barrier_at_25_C_kJ_per_mol": {"ωB97M-V": 35.4, "PBE0-D3(BJ)": 38.4, "r²SCAN-D4": 35.4, "LC-ωPBE-D3(BJ)": 41.6, "CCSD(T)": 37.2, "ωB97M-V in C-PCM": 35.4}}, "net_reaction": {"about": "That bond's reaction with the neutral reagent, between separate molecules in the continuum with no explicit water, each at 1 mol/L but for water, which is pure. Against eight measured equilibria, ωB97M-V's net reactions are 28 kJ/mol (109%) too favourable for the four in which HF replaces a borate's OH, and 6 (47%) off on average for the rest. Against the NBS tables (Wagman et al., J. Phys. Chem. Ref. Data 11, Suppl. 2, 1982), ωB97M-V in SMD hydrates a lone HF 14 kJ/mol (43%) too weakly, and a water 4 kJ/mol (16%) too strongly, which by itself makes the side with HF too high.", "smiles": "F + N[Si](O)(O)O >> N + O[Si](O)(O)F", "free_energy_at_25_C_kJ_per_mol": {"ωB97M-V": -78.5, "PBE0-D3(BJ)": -75.1, "r²SCAN-D4": -83.5, "LC-ωPBE-D3(BJ)": -74.2, "CCSD(T)": -80.0, "ωB97M-V in C-PCM": -81.8}, "energy_without_thermal_terms_by_ωB97M-V_kJ_per_mol": -76.3}, "other_saddles_or_held_points": {"about": "These are the structures' own B3LYP-D4 energies, with no thermal terms, above the reactants' complex. None is on the paths above.", "list": [{"between": ["the reactants' complex", "intermediate 3"], "is_a_saddle": true, "energy_kJ_per_mol": 53.7, "changing_bonds_ang": ["Si–F 2.41"]}]}, "starts_in_the_search": 10003, "series": ["Si–NH₂, with NH₂ or OH on the centre, in which what changes is the number of OH groups on the centre", "Si(OH)₃ bound to N, in which what changes is the group that leaves", "M(OH)₃–NH₂, in which what changes is the element M", "Si(OH)₃–NH₂ with each etchant"], "structures_ang": {"the separate cluster": ["N -0.417 1.092 0.897", "Si 0.075 -0.104 -0.197", "O 1.586 -0.743 -0.027", "O -1.065 -1.280 -0.042", "O 0.206 0.508 -1.717", "H -0.840 0.843 1.788", "H 0.068 1.985 0.951", "H 1.810 -1.150 0.822", "H -0.874 -2.156 -0.409", "H -0.549 1.004 -2.066"], "the reactants' complex": ["O 0.485 -1.628 0.324", "Si 1.301 -0.362 -0.307", "O 2.842 -0.856 -0.620", "O 1.374 0.911 0.721", "N 0.551 0.148 -1.769", "F -1.822 -0.992 1.200", "O -2.302 0.238 -1.123", "O -0.890 1.205 2.170", "H -0.441 -1.439 0.678", "H 3.366 -1.198 0.121", "H 0.560 1.102 1.262", "H 0.510 -0.529 -2.532", "H 0.844 1.050 -2.146", "H -1.362 0.278 -1.416", "H -2.236 -0.227 -0.253", "H -1.445 1.931 1.848", "H -1.334 0.368 1.841"], "saddle 1": ["O -1.231 -2.143 0.938", "Si -0.315 -0.746 1.005", "O -1.484 0.416 0.817", "O 0.324 -0.829 2.535", "N 0.712 -1.039 -0.354", "F 0.959 1.193 1.095", "O 0.855 2.498 -1.169", "O -0.263 0.280 -2.620", "H -1.962 -2.210 1.568", "H -1.088 1.301 0.873", "H 0.874 -0.042 2.690", "H 0.853 -2.023 -0.586", "H 1.611 -0.559 -0.337", "H 0.919 2.024 -0.295", "H 0.447 1.833 -1.761", "H 0.020 -0.253 -1.824", "H -1.231 0.297 -2.575"], "intermediate 1": ["O 0.295 1.653 0.091", "Si 0.709 0.144 0.887", "O 1.432 0.965 2.180", "O 1.729 -0.305 -0.388", "N -0.979 -0.335 0.864", "F 1.082 -1.396 1.684", "O -0.986 1.273 -2.316", "O -1.541 -1.451 -1.624", "H 1.062 2.219 -0.070", "H 1.806 0.358 2.835", "H 2.155 -1.159 -0.232", "H -1.264 -1.032 1.550", "H -1.666 0.416 0.832", "H -1.218 0.324 -2.242", "H -0.514 1.453 -1.465", "H -1.310 -1.117 -0.707", "H -0.792 -2.011 -1.880"], "saddle 2": ["O -0.079 -0.953 -2.453", "Si 0.101 -0.878 -0.780", "O 1.643 -0.805 -0.110", "O -1.279 -0.894 0.196", "N 0.048 0.979 -0.809", "F 0.153 -2.635 -0.705", "O -1.322 0.766 2.482", "O 0.646 2.179 1.323", "H -0.093 -1.859 -2.795", "H 2.033 -1.677 0.041", "H -0.571 1.342 2.161", "H -0.878 1.322 -1.077", "H 0.370 1.566 0.276", "H 0.688 1.346 -1.518", "H -1.567 -1.789 0.427", "H 1.517 1.858 1.600", "H -1.411 0.129 1.742"], "intermediate 2": ["O 2.589 0.035 0.378", "Si 1.207 0.555 -0.428", "O 0.551 2.057 -0.054", "O 0.412 -0.469 -1.432", "N 0.231 -0.087 1.160", "F 2.144 1.217 -1.714", "O -2.710 -0.054 0.657", "O -1.652 -1.831 -0.858", "H 3.404 0.214 -0.114", "H 0.838 2.759 -0.655", "H -0.404 -1.043 -1.137", "H 0.539 0.401 2.006", "H 0.384 -1.086 1.326", "H -0.790 0.049 1.081", "H -2.955 0.680 0.075", "H -2.338 -0.787 0.030", "H -1.449 -2.610 -0.321"], "saddle 3": ["O 2.596 0.040 0.370", "Si 1.199 0.532 -0.445", "O 0.540 2.037 -0.054", "O 0.408 -0.496 -1.412", "N 0.245 -0.099 1.188", "F 2.151 1.236 -1.716", "O -2.761 -0.047 0.657", "O -1.579 -1.786 -0.912", "H 3.402 0.236 -0.128", "H 0.824 2.735 -0.661", "H -0.542 -1.140 -1.127", "H 0.562 0.391 2.028", "H 0.398 -1.097 1.354", "H -0.774 0.038 1.120", "H -2.971 0.714 0.096", "H -2.368 -0.736 0.027", "H -1.330 -2.558 -0.384"], "intermediate 3": ["O -0.479 -1.876 0.817", "Si -0.115 -0.229 0.961", "O 0.661 0.261 2.382", "O -0.250 0.760 -0.295", "N 1.739 -0.797 0.391", "F -1.676 0.089 1.668", "O -2.514 1.815 -0.977", "O 0.875 0.409 -2.604", "H -1.391 -2.073 1.074", "H 0.039 0.605 3.039", "H 1.730 -1.210 -0.545", "H 2.166 -1.482 1.021", "H 2.369 0.008 0.349", "H -2.354 2.125 -1.880", "H -1.631 1.392 -0.688", "H 0.394 -0.319 -3.022", "H 0.436 0.522 -1.692"], "saddle 4": ["O 1.348 -0.037 -1.926", "Si 1.131 -0.647 -0.380", "O 0.630 -2.238 -0.297", "O 0.850 0.346 0.830", "N -1.123 -0.220 -1.027", "F 2.750 -1.061 -0.147", "O -1.193 -0.203 2.386", "O -0.045 2.762 0.343", "H 2.275 -0.052 -2.208", "H -0.320 -2.382 -0.401", "H -0.962 2.756 0.653", "H -1.802 -0.423 -0.290", "H -1.458 -0.666 -1.884", "H -0.393 -0.014 1.799", "H -0.821 -0.536 3.215", "H 0.290 1.825 0.518", "H -1.158 0.789 -1.183"], "the products' complex": ["O -1.553 -0.793 1.083", "Si -1.329 0.760 1.231", "O -1.569 1.644 -0.138", "O 0.114 1.186 1.924", "N -0.143 0.601 -2.213", "F -2.395 1.448 2.263", "O 2.181 -0.311 0.880", "O 0.389 -2.186 0.085", "H -0.403 -1.656 0.449", "H -1.069 1.287 -0.941", "H 0.899 0.676 1.610", "H -0.250 1.056 -3.123", "H 0.854 0.626 -1.987", "H 2.769 -0.700 1.545", "H 1.619 -1.064 0.557", "H 0.273 -2.191 -0.877", "H -0.386 -0.384 -2.346"], "saddle 5": ["O -0.971 -0.225 -1.795", "Si 0.306 -0.409 -0.707", "O 1.880 -0.748 -1.213", "O -0.009 -0.310 0.944", "N 0.651 1.434 -0.845", "F -0.021 -2.124 -0.619", "O -1.758 -2.000 2.161", "O -0.248 2.374 1.294", "H -1.449 -1.051 -1.955", "H 2.068 -1.697 -1.241", "H -0.092 0.617 1.283", "H 0.247 1.849 -1.686", "H 0.201 2.030 0.215", "H 1.654 1.633 -0.886", "H -1.115 -1.408 1.693", "H 0.473 2.820 1.762", "H -1.816 -2.785 1.597"]}, "run_times": ["search by a learned potential (OrbMol-v2) plus a model of solvation (17 atoms): 1,211 s on 16 vCPUs (AMD EPYC).", "convergence of saddles, with the descents to their ends, by B3LYP-D4 in C-PCM water, in PySCF, 6 runs (17 atoms): 285 to 430 s each on 4 vCPUs (AMD EPYC).", "relaxation of the lowest candidates by B3LYP-D4 in C-PCM water, in PySCF, 10 runs (2 to 17 atoms): 12 to 369 s each on 4 vCPUs (AMD EPYC, Intel Xeon).", "vibrations by B3LYP-D4 in C-PCM water, in PySCF, 10 runs (17 atoms): 151 to 233 s each on 16 vCPUs (AMD EPYC, Intel Xeon).", "def2-TZVPD single points in PySCF, in four functionals in SMD water, and in ωB97M-V also in C-PCM and a vacuum, 16 runs (2 to 17 atoms): 11 to 341 s each on 4 vCPUs (AMD EPYC).", "search by a learned potential (OrbMol-v2) plus a model of solvation, 5 runs (2 to 10 atoms): 11 to 398 s each on 4 vCPUs (AMD EPYC).", "vibrations by B3LYP-D4 in C-PCM water, in PySCF, 5 runs (2 to 10 atoms): 7 to 106 s each on 4 vCPUs (AMD EPYC)."]}